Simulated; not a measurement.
{"material": "monolayer Bi₂Se₃ on Au(110)", "family": "contacts to monolayer semiconductors", "design": {"channel": "Bi2Se3", "contact": "Au", "face": "(110)"}, "system": "monolayer Bi₂Se₃ on Au(110)", "channel": "Bi₂Se₃", "contact": "Au", "contact_structure": "fcc", "contact_face": "(110)", "method": "One unstrained sheet on a slab of the contact, relaxed in r²SCAN+rVV10 by our DFT code, with 0.1 eV of Gaussian smearing, from a structure that the learned potential PET-MAD had chosen and relaxed. The Fermi level and the electrostatic potential are from r²SCAN+rVV10 single points in our DFT code. The work of separation is from r²SCAN+rVV10 single points on the whole and its two parts, in our DFT code. The free sheet's HSE06 band edges, from our DFT code, with spin–orbit shifts from HSE06 runs with and without the coupling in our DFT code, are placed by the electrostatic potential at the sheet's innermost atoms. The values are the cells' weighted mean. The sheet can shift the work function even of this contact's underside, so that is taken from a single point on each bare slab, with the contact's atoms left in place, in r²SCAN+rVV10 in our DFT code. The change in the vacuum level is counted from that bare underside too, so it includes any change that the sheet makes by moving the contact's top atoms. The check against measurements used spin–orbit shifts from r²SCAN+rVV10 in VASP, and wasn't repeated with the shifts that are used here.", "check_against_measurements": {"summary": "Against published spectra of 18 monolayers on clean conductors (such as those of Bruix et al.), hole barriers were 0.20 eV off (root mean square, and 0.64 at worst), and the change from one channel to another 0.13 eV off, while three monolayer transistors' electron barriers (Xing et al. and Liu et al.) were 0.16 to 0.63 eV under the calculated ones. The change from one contact to another is much less sure: in those spectra it was 0.23 eV off, no better than predicting no change (0.20), and in devices, mostly of thicker flakes that were calculated as one sheet, it was 0.34 eV off against 0.42, a gain that rests on one laboratory's series, with only 5 of 14 large calculated changes measured at half their size or more. One more measured contact gave no result, as its relaxation didn't settle. A later comparison, with one spectrum each of MoSSe, WSSe, PtTe₂, phosphorene, arsenene and PbI₂ (such as that of Sakano et al.), was worse: their hole barriers were 0.38 eV off (0.73 for phosphorene), and a change of channel 0.41 eV, against 0.73 for predicting none. Beyond those, only the dichalcogenides of Mo and W, PtSe₂, InSe and GaSe were compared. The other properties, the metallic compounds and most of the other contacts weren't.", "properties": {"electron barrier": {"bar": "missed, with an error of 0.23 eV in a change of contact in spectra, against 0.20 for predicting no change, though it met the bar in devices and, over all the spectra, for a change of channel", "least_change_taken_as_resolved": "0.45 eV"}, "hole barrier": {"bar": "missed, with an error of 0.23 eV in a change of contact in spectra, against 0.20 for predicting no change, though it met the bar in devices and, over all the spectra, for a change of channel", "least_change_taken_as_resolved": "0.45 eV"}}, "failed": {"a barrier's change between two contacts, against spectra": "an error in a change of 0.23 eV, against a bar of 0.40 and 0.20 for predicting no change, though it beat that against devices"}}, "limits": "This is an ideal, clean and static contact to an undoped sheet, unlike a metal that is evaporated straight onto one. The free sheet's edges are moved rigidly, which leaves out the contact's screening of the gap and the mixing of their states. Barriers read from transistors can be far lower. Only pure Fe, Co and Ni have spin, and no charge density wave is looked for, though a contact's free top layer can relax into one. A thin slab's work function and the change in its vacuum level swing with its thickness, and the sheet can settle differently on each slab. Here the two slabs' changes are 0.09 eV apart (1.9% of the work function).", "caution": "Some of these results are doubtful; see the notes after them.", "definitions": "The electron barrier is the sheet's conduction edge less the Fermi level, and the hole barrier the Fermi level less its valence edge. The spacing is between the two facing planes of atoms. The work of separation parts the two without letting either relax.", "free_sheet": {"structure": "quintuple layer", "lattice_A": [4.129, 4.129], "ionisation_energy_eV": 6.283, "electron_affinity_eV": 5.511}, "values": {"electron_barrier_eV": -0.895, "hole_barrier_eV": 1.667, "work_function_of_slab_underside_eV": 5.04, "vacuum_level_change_on_adding_sheet_eV": -0.361, "rigid_work_of_separation_J_per_m2": 0.803, "spacing_between_outer_planes_A": 2.348}, "cells": [{"contact_thickness": "6 planes", "contact_strains": [0.0072, -0.0131], "area_A2": 59.07, "weight": 0.5, "values": {"electron_barrier_eV": -0.935, "hole_barrier_eV": 1.707, "work_function_of_slab_underside_eV": 5.049, "vacuum_level_change_on_adding_sheet_eV": -0.408, "rigid_work_of_separation_J_per_m2": 0.803, "spacing_between_outer_planes_A": 2.341}, "largest_force_eV_per_A": 0.018, "structure_from_learned_potential": {"cell_A": [[4.129, 0.0, 0.0], [0.0, 14.305, 0.0], [0.0, 0.0, 30.686]], "symbols": ["Bi", "Bi", "Se", "Se", "Se", "Bi", "Bi", "Se", "Se", "Se", "Bi", "Bi", "Se", "Se", "Se", "Bi", "Bi", "Se", "Se", "Se", "Au", "Au", "Au", "Au", "Au", "Au", "Au", "Au", "Au", "Au", "Au", "Au", "Au", "Au", "Au", "Au", "Au", "Au", "Au", "Au", "Au", "Au", "Au", "Au", "Au", "Au", "Au", "Au", "Au", "Au"], "positions_A": [[3.11, 14.563, 22.14], [5.15, 15.766, 18.266], [3.145, 16.985, 20.123], [3.157, 14.547, 16.663], [5.165, 15.773, 23.686], [5.18, 18.149, 22.138], [7.244, 19.314, 18.215], [5.138, 20.513, 20.087], [5.107, 18.091, 16.592], [7.263, 19.336, 23.678], [3.109, 21.715, 22.096], [5.176, 22.901, 18.193], [3.149, 24.069, 20.142], [3.174, 21.731, 16.556], [5.162, 22.888, 23.651], [5.185, 25.283, 22.091], [7.254, 26.499, 18.273], [5.151, 27.681, 20.179], [5.137, 25.338, 16.644], [7.265, 26.484, 23.655], [0.027, 0.007, 14.249], [0.003, 2.88, 14.246], [0.002, 5.728, 14.27], [-0.011, 8.57, 14.247], [-0.012, 11.428, 14.247], [2.069, 12.873, 12.914], [2.073, 1.442, 12.91], [2.076, 4.304, 12.896], [2.048, 7.141, 12.888], [2.062, 9.998, 12.908], [0.0, 11.444, 11.35], [0.0, 14.305, 11.35], [0.0, 2.861, 11.35], [0.0, 5.722, 11.35], [0.0, 8.583, 11.35], [2.065, 10.013, 9.891], [2.065, 12.874, 9.891], [2.065, 1.43, 9.891], [2.065, 4.292, 9.891], [2.065, 7.152, 9.891], [0.0, 8.583, 8.295], [0.0, 11.444, 8.295], [0.0, 0.0, 8.295], [0.0, 2.861, 8.295], [0.0, 5.722, 8.295], [2.065, 7.152, 7.0], [2.065, 10.013, 7.0], [2.065, 12.874, 7.0], [2.065, 1.43, 7.0], [2.065, 4.292, 7.0]]}, "structure_after_dft": {"cell_A": [[4.129, 0.0, 0.0], [0.0, 14.305, 0.0], [0.0, 0.0, 30.686]], "symbols": ["Bi", "Bi", "Se", "Se", "Se", "Bi", "Bi", "Se", "Se", "Se", "Bi", "Bi", "Se", "Se", "Se", "Bi", "Bi", "Se", "Se", "Se", "Au", "Au", "Au", "Au", "Au", "Au", "Au", "Au", "Au", "Au", "Au", "Au", "Au", "Au", "Au", "Au", "Au", "Au", "Au", "Au", "Au", "Au", "Au", "Au", "Au", "Au", "Au", "Au", "Au", "Au"], "positions_A": [[3.118, 14.56, 22.06], [5.159, 15.77, 18.19], [3.138, 16.965, 20.064], [3.148, 14.542, 16.588], [5.182, 15.77, 23.602], [5.182, 18.139, 22.05], [7.26, 19.32, 18.153], [5.164, 20.511, 20.04], [5.135, 18.089, 16.525], [7.252, 19.326, 23.589], [3.113, 21.712, 22.02], [5.179, 22.899, 18.142], [3.124, 24.079, 20.086], [3.163, 21.73, 16.493], [5.177, 22.886, 23.571], [5.186, 25.286, 22.024], [7.273, 26.496, 18.202], [5.177, 27.678, 20.115], [5.163, 25.329, 16.576], [7.246, 26.485, 23.583], [0.026, 0.01, 14.192], [-0.018, 2.884, 14.21], [0.001, 5.731, 14.215], [-0.002, 8.576, 14.207], [-0.021, 11.433, 14.199], [2.066, 12.874, 12.908], [2.066, 1.455, 12.906], [2.067, 4.31, 12.895], [2.052, 7.145, 12.892], [2.06, 9.996, 12.905], [0.0, 11.444, 11.358], [0.0, 14.305, 11.358], [0.0, 2.861, 11.358], [0.0, 5.722, 11.358], [0.0, 8.583, 11.358], [2.065, 10.013, 9.967], [2.065, 12.874, 9.967], [2.065, 1.43, 9.967], [2.065, 4.292, 9.967], [2.065, 7.152, 9.967], [0.0, 8.583, 8.395], [0.0, 11.444, 8.395], [0.0, 0.0, 8.395], [0.0, 2.861, 8.395], [0.0, 5.722, 8.395], [2.065, 7.152, 7.122], [2.065, 10.013, 7.122], [2.065, 12.874, 7.122], [2.065, 1.43, 7.122], [2.065, 4.292, 7.122]]}}, {"contact_thickness": "7 planes", "contact_strains": [0.0072, -0.0131], "area_A2": 59.07, "weight": 0.5, "values": {"electron_barrier_eV": -0.856, "hole_barrier_eV": 1.628, "work_function_of_slab_underside_eV": 5.03, "vacuum_level_change_on_adding_sheet_eV": -0.314, "rigid_work_of_separation_J_per_m2": 0.803, "spacing_between_outer_planes_A": 2.354}, "largest_force_eV_per_A": 0.01, "structure_from_learned_potential": {"cell_A": [[4.129, 0.0, 0.0], [0.0, 14.305, 0.0], [0.0, 0.0, 32.161]], "symbols": ["Bi", "Bi", "Se", "Se", "Se", "Bi", "Bi", "Se", "Se", "Se", "Bi", "Bi", "Se", "Se", "Se", "Bi", "Bi", "Se", "Se", "Se", "Au", "Au", "Au", "Au", "Au", "Au", "Au", "Au", "Au", "Au", "Au", "Au", "Au", "Au", "Au", "Au", "Au", "Au", "Au", "Au", "Au", "Au", "Au", "Au", "Au", "Au", "Au", "Au", "Au", "Au", "Au", "Au", "Au", "Au", "Au"], "positions_A": [[3.107, 14.56, 23.615], [5.149, 15.762, 19.738], [3.144, 16.981, 21.591], [3.157, 14.544, 18.133], [5.162, 15.77, 25.161], [5.177, 18.146, 23.613], [7.244, 19.31, 19.688], [5.136, 20.509, 21.559], [5.103, 18.088, 18.064], [7.261, 19.333, 25.152], [3.107, 21.713, 23.568], [5.175, 22.897, 19.663], [3.147, 24.067, 21.611], [3.174, 21.73, 18.026], [5.159, 22.886, 25.122], [5.182, 25.28, 23.563], [7.253, 26.499, 19.746], [5.148, 27.68, 21.651], [5.133, 25.336, 18.117], [7.262, 26.482, 25.128], [0.023, 0.005, 15.725], [0.004, 2.879, 15.722], [0.002, 5.726, 15.747], [-0.012, 8.567, 15.723], [-0.012, 11.426, 15.724], [2.068, 12.871, 14.389], [2.072, 1.442, 14.387], [2.076, 4.305, 14.371], [2.048, 7.14, 14.362], [2.062, 9.997, 14.385], [0.0, 11.444, 12.843], [0.0, 14.305, 12.843], [0.0, 2.861, 12.843], [0.0, 5.722, 12.843], [0.0, 8.583, 12.843], [2.065, 10.013, 11.328], [2.065, 12.874, 11.328], [2.065, 1.43, 11.328], [2.065, 4.292, 11.328], [2.065, 7.152, 11.328], [0.0, 8.583, 9.891], [0.0, 11.444, 9.891], [0.0, 0.0, 9.891], [0.0, 2.861, 9.891], [0.0, 5.722, 9.891], [2.065, 7.152, 8.274], [2.065, 10.013, 8.274], [2.065, 12.874, 8.274], [2.065, 1.43, 8.274], [2.065, 4.292, 8.274], [0.0, 5.722, 7.0], [0.0, 8.583, 7.0], [0.0, 11.444, 7.0], [0.0, 14.305, 7.0], [0.0, 2.861, 7.0]]}, "structure_after_dft": {"cell_A": [[4.129, 0.0, 0.0], [0.0, 14.305, 0.0], [0.0, 0.0, 32.161]], "symbols": ["Bi", "Bi", "Se", "Se", "Se", "Bi", "Bi", "Se", "Se", "Se", "Bi", "Bi", "Se", "Se", "Se", "Bi", "Bi", "Se", "Se", "Se", "Au", "Au", "Au", "Au", "Au", "Au", "Au", "Au", "Au", "Au", "Au", "Au", "Au", "Au", "Au", "Au", "Au", "Au", "Au", "Au", "Au", "Au", "Au", "Au", "Au", "Au", "Au", "Au", "Au", "Au", "Au", "Au", "Au", "Au", "Au"], "positions_A": [[3.115, 14.559, 23.557], [5.164, 15.762, 19.679], [3.141, 16.962, 21.562], [3.147, 14.542, 18.076], [5.174, 15.77, 25.102], [5.182, 18.138, 23.546], [7.249, 19.314, 19.642], [5.153, 20.514, 21.536], [5.132, 18.087, 18.017], [7.256, 19.323, 25.088], [3.11, 21.71, 23.519], [5.185, 22.895, 19.631], [3.13, 24.081, 21.586], [3.164, 21.731, 17.984], [5.168, 22.882, 25.073], [5.184, 25.284, 23.524], [7.264, 26.493, 19.688], [5.167, 27.674, 21.616], [5.158, 25.331, 18.063], [7.25, 26.483, 25.086], [0.037, 0.009, 15.672], [-0.024, 2.881, 15.688], [0.004, 5.729, 15.685], [0.004, 8.577, 15.682], [-0.028, 11.435, 15.676], [2.068, 12.877, 14.351], [2.068, 1.453, 14.349], [2.067, 4.306, 14.336], [2.056, 7.144, 14.333], [2.061, 9.998, 14.348], [0.0, 11.444, 12.836], [0.0, 14.305, 12.836], [0.0, 2.861, 12.836], [0.0, 5.722, 12.836], [0.0, 8.583, 12.836], [2.065, 10.013, 11.358], [2.065, 12.874, 11.358], [2.065, 1.43, 11.358], [2.065, 4.292, 11.358], [2.065, 7.152, 11.358], [0.0, 8.583, 9.945], [0.0, 11.444, 9.945], [0.0, 0.0, 9.945], [0.0, 2.861, 9.945], [0.0, 5.722, 9.945], [2.065, 7.152, 8.362], [2.065, 10.013, 8.362], [2.065, 12.874, 8.362], [2.065, 1.43, 8.362], [2.065, 4.292, 8.362], [0.0, 5.722, 7.093], [0.0, 8.583, 7.093], [0.0, 11.444, 7.093], [0.0, 14.305, 7.093], [0.0, 2.861, 7.093]]}}], "notes_on_the_results": {"notes": ["in the slab's own method the sheet's conduction edge lies at −0.39 eV from the Fermi level, so with 0.1 eV of smearing electrons enter that band and hold the Fermi level there; the electron barrier uses HSE06's edge with its spin–orbit shift, which lies at −0.51 eV from that one", "a negative electron barrier means that there is none, and its size is overstated, by up to 0.51 eV, since in the slab's own method, which has no spin–orbit coupling, that band begins to fill so much later", "some of the sheet's atoms lie about a bond's length from the contact's, so mixed states may lie in its gap"]}, "run_times": ["starting structure from the learned potential PET-MAD, 2 runs (50 to 55 atoms): 30 to 34 s each on 16 vCPUs (Intel Xeon).", "r²SCAN+rVV10 relaxation in our DFT code, 2 runs (50 to 55 atoms): 304 to 388 s each on 16 vCPUs (AMD EPYC).", "r²SCAN+rVV10 single point in our DFT code, 2 runs (50 to 55 atoms): 157 to 171 s each on 16 vCPUs (AMD EPYC).", "r²SCAN+rVV10 single points on the whole and its two parts in our DFT code, 2 runs (50 to 55 atoms): 246 to 361 s each on 16 vCPUs (AMD EPYC).", "single point in r²SCAN+rVV10, in our DFT code, 2 runs (30 to 35 atoms): 151 to 177 s each on 8 vCPUs (Intel Xeon).", "HSE06 run on the free sheet of Bi₂Se₃ for its spin–orbit shifts, without the coupling, started from r²SCAN, in our DFT code (5 atoms): 58 s on 16 vCPUs (Intel Xeon).", "HSE06 run on the free sheet of Bi₂Se₃ for its spin–orbit shifts, with the coupling, started from r²SCAN, in our DFT code (5 atoms): 725 s on 16 vCPUs (Intel Xeon)."]}